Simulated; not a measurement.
{"formula": "LiCaNb2O6F", "space_group": "I-4m2", "property": "relaxed structure and formation energy", "method": {"name": "r²SCAN", "program": "dft", "known_error": "On oxides and halides in our tests, it missed measured formation enthalpies by 0.07 eV per atom and volumes by 1% on average. Its competing phases and elements may have used any of our builds. Put on one zero, their energies agreed within 0.13 meV per atom in nine of ten, but about one magnetic run in fifty ended in another state."}, "notes": ["A learned potential took the relaxation's first steps, and DFT finished it. No distortion of lower symmetry was looked for, except any that an order of spins or orbitals brings, so the crystal may be unstable against one.", "The hull is built from a list of measured and predicted phases of these elements, in the same method. Most of those were relaxed by a learned potential and then loosely by DFT, which in a few left the potential's cell as it was.", "In our tests the cohesive energies of 22 transition metals missed by 0.4 eV per atom on average, and a compound carries its elements' errors in proportion.", "A label such as O1 counts that element's sites, in the structure's order.", "Our list of phases has no other structure of this formula, so none was compared.", "The gap in r²SCAN is typically 20 to 30% too narrow, by our tests."], "values": {"formation_energy_eV_per_atom": -3.064, "energy_above_hull_meV_per_atom": 71, "cohesive_energy_eV_per_atom": 6.2, "band_gap_eV": 2.42, "gap_is_direct": false, "least_direct_gap_eV": 3.14, "density_g_per_cm3": 3.99, "volume_Å3_per_atom": 13.16, "magnetic_order": "none", "dimensions_of_bonding": 3, "is_polar": false, "nearest_neighbours_Å": {"Nb–O": 1.77, "Li–O": 2.11, "Nb–F": 2.31, "Ca–O": 2.59}, "neighbours": {"Li": "4 O at 2.11 Å [LiO₄, with angles of 101 and 129°]", "Ca": "8 O (4 at 2.59 and 4 at 2.62 Å) and 4 F at 2.69 Å [CaO₈F₄ cuboctahedron]", "Nb": "5 O (1 at 1.77, 2 at 1.97 and 2 at 1.98 Å) and 1 F at 2.31 Å [NbO₅F octahedron, uneven bonds, angles 74 to 106°]", "O1 and O2": "2 Nb at 1.97 to 1.98 Å (148 to 150° apart) and 2 Ca at 2.59 to 2.62 Å", "O3": "1 Nb at 1.77 Å and 2 Li at 2.11 Å", "F": "2 Nb at 2.31 Å (180° apart) and 4 Ca at 2.69 Å"}, "shortest_distances_of_other_pairs_Å": {"Li–Nb": 3.29, "Ca–Nb": 3.55, "Li–Li": 3.81, "Ca–Ca": 3.81, "Nb–Nb": 3.81}, "lowest_mixture_of_other_formulas": [{"formula": "CaNb2O6", "space_group": "Pbcn", "share_of_atoms": 0.818, "formation_energy_eV_per_atom": -3.127, "structure_is_from": "the Materials Project"}, {"formula": "LiF", "space_group": "Fm-3m", "share_of_atoms": 0.182, "formation_energy_eV_per_atom": -3.171, "structure_is_from": "the Materials Project"}], "energy_above_that_mixture_meV_per_atom": 71}, "structure": {"cell": {"a": 3.809, "c": 19.96}, "sites": [["Li", "2a", 0, 0, 0], ["Ca", "2c", 0, 0.5, 0.25], ["Nb", "4f", 0, 0.5, 0.6341], ["O", "4e", 0, 0, 0.1599], ["O", "4e", 0, 0, 0.3383], ["O", "4f", 0, 0.5, 0.5453], ["F", "2d", 0, 0.5, 0.75]], "relaxed_in": "r²SCAN", "before_relaxation": {"source": "a calculated one from the Alexandria database", "space_group": "I-4m2", "cell": {"a": 3.86, "c": 20.371}, "sites": [["Li", "2a", 0, 0, 0], ["Ca", "2c", 0, 0.5, 0.25], ["Nb", "4f", 0, 0.5, 0.6342], ["O", "4e", 0, 0, 0.1598], ["O", "4e", 0, 0, 0.3382], ["O", "4f", 0, 0.5, 0.5457], ["F", "2d", 0, 0.5, 0.75]]}}, "notes_on_the_results": {"notes": ["Through its 4 O, Li shares corners with 4 Li (Li–O–Li 129°) and 4 Nb. Through its 8 O and 4 F, Ca shares faces with 4 Ca and 8 Nb, and corners with 4 Ca. Through its 5 O and 1 F, Nb shares faces with 4 Ca, and corners with 2 Li and 5 Nb (Nb–O/F–Nb 148 to 180°).", "The formation energy is relative to bcc Li, fcc Ca, bcc Nb, O₂ molecules and F₂ molecules.", "No moments survive from a start with parallel spins.", "The band gap is indirect, from the zone-boundary point k = (0.5, 0.5, 0.5) to Γ. The least direct gap lies at Γ. Here k is in the reciprocal axes of the conventional cell."]}, "run_times": {"relaxation_and_ground_state": ["The learned potential PET-MAD, first guess at the structure, which DFT may not use (11 atoms): 18 s on 4 vCPUs (Intel Xeon).", "r²SCAN single point, 2 runs (11 atoms): 13 s (72 k-points, spin-polarised) and 14 s (256 k-points) on 4 vCPUs (Intel Xeon).", "r²SCAN relaxation (11 atoms, 72 k-points, 5 steps): 13 s on 4 vCPUs (Intel Xeon).", "r²SCAN single point with band energies, 2 runs (11 atoms, 72 k-points): 12 s (bands at 13 k-points) and 14 s (bands at 60 k-points) on 4 vCPUs (Intel Xeon).", "Together these used 5.6 vCPU-minutes."]}}